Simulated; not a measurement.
{"material": "amorphous SiO₂/largely crystalline HfO₂ with an oxide layer of 75% Dy and 25% Lu", "family": "dipole layers between amorphous silica and largely crystalline hafnia", "design": {"dopant": "Dy", "codopant": "Lu", "share": 25}, "added_cations_1e14_per_cm2": {"Dy": 5.44, "Lu": 1.81}, "method": "Learned potentials made this structure. NEP89 quenched the two films, and PET-MAD relaxed them, and then, with every mass set to 25 u, melted the middle of the stack at 5000 K, held it at 3200 K for 4.5 ps, cooled it to 1400 K in 9 ps and then to 100 K, and relaxed it. r²SCAN in our DFT code at 500 eV (PAW, Γ point, dipole correction) then relaxed it for up to 12 steps, towards 0.12 eV/Å. Atoms tagged 0 stayed where the potentials put them, and those tagged 2 moved as one body. The undoped stacks' and crystalline oxides' values were calculated beforehand in our DFT code, with the same PAW files. A threshold shift is the vacuum step of a blank, which is the same stack with a layer of HfO₂, less this stack's. The learned potential is poor for open 4f shells, so it melted Y in place of Dy, and only the DFT relaxation tells the two apart. There Dy is trivalent, with its 4f electrons held in the core, so their levels are left out of the gap.", "check_against_measurements": "This method missed its check: for six elements, differences between mean shifts were 0.32 V off, where 0.25 was allowed and predicting no change gives 0.44. That supports a large change's direction, and not its size. The other quantities are unchecked. Measured with Dy alone, in other stacks: about −0.25 V from a 1 nm cap, of which an unknown share reached the interface (Van Elshocht et al., Journal of Vacuum Science and Technology B 27, 209, 2009). No measured shift was compared for Lu.", "limits": "There is no silicon channel, gate metal or fixed charge, and the layer was put at the interface by hand. The potentials have no explicit long-range electrostatics. PET-MAD's energies favour large dipoles more than r²SCAN's do, so it probably exaggerates differences between layers. The slab's free faces can set its gap. The melt's height is fixed by an assumed volume for each oxide, which the added thickness mostly repeats.", "note": "This is one small glass. Its step scatters from glass to glass by 0.6 to 1.2 V, depending on the layer, so only the mean of many is a prediction. A state's shares are as our DFT code divides it among the atoms, and another division would give other shares.", "caution": "Some of these results are doubtful; see the notes after them.", "zero_of_the_shifts": "The blank only adds HfO₂ to HfO₂, which should shift nothing, yet its vacuum step lies 0.26 ± 0.05 V from that of the stack with no layer, for an unknown cause. So the zero of these shifts is unsure by about that much, and those from the blank were mostly more negative than the measured ones.", "threshold_shift_of_all_cells_V": {"mean": -0.38, "standard_error": 0.07, "cells": 128, "mean_from_the_stack_with_no_layer": -0.116}, "r2SCAN": {"vacuum_step_hafnia_less_silica_eV": -1.849, "slab_gap_eV": 4.035, "highest_filled_state_shares": {"O": 0.94, "Si": 0.01, "Hf": 0.01, "Dy": 0.03, "Lu": 0.01}, "lowest_empty_state_shares": {"O": 0.43, "Si": 0.0, "Hf": 0.57, "Dy": 0.0, "Lu": 0.0}, "threshold_shift_V": 0.349, "largest_force_left_eV_per_angstrom": 0.108, "dopants": {"Dy": {"effective_coordination_number": 5.91, "oxygen_bond_angstrom": 2.286, "share_of_its_oxygens_on_Si": 0.4, "share_of_its_oxygens_on_Hf": 0.64}, "Lu": {"effective_coordination_number": 5.26, "oxygen_bond_angstrom": 2.214, "share_of_its_oxygens_on_Si": 0.42, "share_of_its_oxygens_on_Hf": 0.67}}, "Si_O_Si_bridges": 42, "oxygens_on_one_Si": 12, "O_O_bonds": 0}, "structure_from_the_learned_potentials": {"cell_angstrom": [10.5, 10.5, 29.0], "elements": "O Si O O O O Si O O O Si O O O Si O O Si O Si O Si O O O Si O Si Si O Si Si O O O O Si O O O O O Si O O O O O Si Si Si Si O O O O O O O O Si O O Si Si Si O O Si O Si O O Hf O Hf Hf Hf Hf O Hf O Hf Hf O O Hf O Hf O Hf O Hf O O Hf O O O Hf O Hf O O O O O O O O O O Hf O O O O O O O O O O O Hf Hf Hf O Hf O O Hf O O O O Hf O Hf O Hf O O O Dy O O Dy Dy Dy O O Lu O O Dy O O Lu O O O Dy O", "tags": "01010000100110100100010101110100001000111101111011010101101111101001001111221122122112121211222211111221222112212122211112221221111212111222212111111111111111111111", "positions_angstrom": [[2.121, 7.28, 5.167], [6.469, 8.575, 9.907], [10.264, 1.556, 7.902], [1.408, 0.66, 12.098], [2.691, 8.242, 7.657], [8.355, 8.876, 6.722], [4.831, 10.38, 6.051], [0.05, 10.174, 5.942], [3.423, 0.64, 9.839], [6.27, 8.581, 8.29], [0.687, 0.964, 6.679], [5.5, 1.802, 10.767], [1.337, 2.312, 9.871], [10.127, 7.461, 5.538], [8.892, 8.922, 11.751], [0.096, 8.623, 7.954], [5.405, 4.219, 6.317], [5.188, 5.863, 10.127], [1.073, 3.748, 7.507], [0.381, 2.865, 8.662], [3.674, 9.359, 5.473], [9.124, 3.6, 10.868], [3.021, 3.514, 5.644], [7.956, 8.986, 10.437], [0.8, 4.905, 5.184], [6.211, 3.109, 11.372], [6.947, 5.884, 13.053], [0.841, 1.612, 15.501], [0.868, 6.426, 5.751], [5.419, 4.498, 10.989], [1.425, 3.586, 5.932], [3.498, 0.993, 8.274], [4.831, 1.484, 5.577], [4.603, 10.494, 7.644], [5.435, 9.612, 10.585], [6.742, 6.724, 6.56], [9.913, 8.779, 6.492], [4.023, 2.496, 7.876], [2.368, 8.543, 11.827], [1.847, 3.3, 12.226], [7.578, 7.466, 15.703], [9.149, 4.921, 11.782], [6.857, 8.356, 6.804], [3.773, 6.511, 10.592], [10.415, 9.265, 11.366], [9.791, 3.809, 9.406], [6.263, 7.045, 10.42], [1.055, 6.288, 7.37], [2.346, 7.064, 11.125], [8.528, 5.943, 12.889], [1.317, 7.613, 8.26], [2.09, 4.649, 13.109], [0.813, 2.128, 5.529], [10.041, 2.007, 14.609], [2.126, 0.716, 7.421], [2.727, 7.369, 17.767], [0.902, 9.187, 13.951], [6.137, 9.443, 5.808], [7.624, 3.13, 10.603], [1.405, 7.199, 9.808], [1.173, 9.551, 12.376], [9.933, 2.399, 11.643], [1.24, 4.553, 14.51], [5.452, 5.758, 6.931], [4.611, 0.463, 10.945], [3.242, 7.932, 6.139], [4.287, 6.706, 6.324], [1.783, 5.974, 12.202], [4.372, 2.923, 6.333], [5.309, 5.519, 8.537], [1.048, 2.111, 11.479], [9.331, 5.814, 14.295], [1.143, 2.247, 19.607], [4.178, 0.731, 14.384], [2.603, 3.464, 21.812], [4.353, 4.878, 22.297], [4.347, 6.028, 18.22], [9.726, 3.587, 19.558], [4.353, 10.126, 22.311], [6.107, 5.99, 22.017], [6.05, 8.718, 19.553], [9.602, 3.461, 21.816], [0.853, 4.876, 22.297], [2.728, 8.689, 19.654], [7.307, 4.508, 15.811], [2.602, 0.738, 22.015], [9.426, 8.632, 19.785], [4.352, 8.752, 23.783], [0.691, 0.618, 18.513], [7.849, 3.503, 23.77], [6.129, 3.212, 16.786], [3.612, 4.61, 13.69], [9.604, 2.21, 23.399], [2.602, 8.712, 21.827], [4.349, 3.506, 23.768], [0.854, 10.124, 22.311], [6.394, 9.942, 17.942], [0.7, 7.51, 19.518], [0.837, 4.784, 20.075], [0.921, 6.236, 18.061], [4.801, 2.489, 15.456], [7.855, 4.876, 22.301], [0.852, 6.31, 23.828], [7.784, 9.866, 20.234], [4.353, 1.067, 23.828], [6.1, 3.466, 21.814], [6.1, 8.714, 21.828], [2.486, 4.82, 17.99], [7.913, 4.246, 20.155], [0.854, 1.066, 23.829], [0.856, 3.505, 23.768], [9.725, 4.929, 17.831], [2.603, 7.457, 23.407], [4.207, 2.705, 18.761], [7.858, 6.31, 23.831], [9.603, 0.733, 22.02], [6.105, 0.739, 22.017], [9.591, 9.844, 18.23], [9.422, 1.896, 18.518], [6.746, 2.143, 18.481], [0.835, 9.964, 20.21], [9.604, 5.988, 22.013], [9.601, 8.71, 21.826], [4.353, 6.311, 23.827], [5.958, 3.419, 19.76], [7.852, 10.124, 22.313], [6.103, 2.214, 23.398], [0.312, 7.385, 16.513], [2.642, 3.542, 19.646], [2.344, 9.957, 18.126], [3.834, 9.545, 15.406], [2.604, 2.215, 23.397], [4.344, 7.397, 19.786], [2.602, 5.99, 22.012], [0.681, 0.248, 16.367], [0.928, 2.821, 16.622], [8.016, 0.621, 17.616], [7.853, 1.065, 23.833], [9.604, 7.456, 23.407], [0.853, 8.752, 23.783], [6.105, 7.459, 23.408], [4.371, 9.864, 20.164], [7.848, 8.75, 23.784], [4.314, 4.78, 20.178], [7.952, 1.066, 14.151], [6.122, 4.776, 18.302], [4.071, 0.439, 12.453], [7.621, 6.214, 17.408], [2.908, 3.755, 15.813], [9.696, 4.061, 15.544], [6.43, 2.96, 12.986], [7.931, 7.441, 19.265], [5.706, 4.693, 14.122], [8.279, 10.054, 15.853], [6.039, 0.17, 14.516], [9.386, 8.231, 14.818], [8.475, 9.794, 13.039], [8.982, 7.453, 12.459], [1.964, 8.965, 16.21], [2.32, 1.649, 14.825], [4.655, 5.022, 16.301], [7.683, 2.047, 16.16], [6.113, 9.002, 15.972], [5.708, 7.44, 17.698]]}, "structure_after_r2SCAN": {"cell_angstrom": [10.5, 10.5, 29.0], "elements": "O Si O O O O Si O O O Si O O O Si O O Si O Si O Si O O O Si O Si Si O Si Si O O O O Si O O O O O Si O O O O O Si Si Si Si O O O O O O O O Si O O Si Si Si O O Si O Si O O Hf O Hf Hf Hf Hf O Hf O Hf Hf O O Hf O Hf O Hf O Hf O O Hf O O O Hf O Hf O O O O O O O O O O Hf O O O O O O O O O O O Hf Hf Hf O Hf O O Hf O O O O Hf O Hf O Hf O O O Dy O O Dy Dy Dy O O Lu O O Dy O O Lu O O O Dy O", "tags": "01010000100110100100010101110100001000111101111011010101101111101001001111221122122112121211222211111221222112212122211112221221111212111222212111111111111111111111", "positions_angstrom": [[2.121, 7.28, 5.167], [6.498, 8.613, 9.887], [10.264, 1.556, 7.902], [1.364, 0.795, 12.084], [2.691, 8.242, 7.657], [8.355, 8.876, 6.722], [4.831, 10.38, 6.051], [0.05, 10.174, 5.942], [3.424, 0.656, 9.827], [6.27, 8.581, 8.29], [0.687, 0.964, 6.679], [5.56, 1.854, 10.672], [1.321, 2.343, 9.877], [10.127, 7.461, 5.538], [8.984, 9.061, 11.592], [0.096, 8.623, 7.954], [5.405, 4.219, 6.317], [5.18, 5.928, 10.102], [1.073, 3.748, 7.507], [0.381, 2.865, 8.662], [3.674, 9.359, 5.473], [9.095, 3.731, 10.768], [3.021, 3.514, 5.644], [8.006, 9.045, 10.316], [0.8, 4.905, 5.184], [6.228, 3.201, 11.246], [7.003, 6.036, 12.879], [0.914, 1.783, 15.223], [0.868, 6.426, 5.751], [5.355, 4.57, 11.005], [1.425, 3.586, 5.932], [3.498, 0.993, 8.274], [4.831, 1.484, 5.577], [4.603, 10.494, 7.644], [5.495, 9.674, 10.578], [6.742, 6.724, 6.56], [9.913, 8.779, 6.492], [4.023, 2.496, 7.876], [2.464, 8.689, 11.646], [1.636, 3.488, 12.177], [7.599, 7.727, 15.373], [9.185, 5.045, 11.685], [6.857, 8.356, 6.804], [3.767, 6.575, 10.542], [10.511, 9.354, 11.176], [9.82, 3.882, 9.339], [6.265, 7.093, 10.407], [1.055, 6.288, 7.37], [2.36, 7.161, 11.075], [8.586, 6.107, 12.781], [1.317, 7.613, 8.26], [2.029, 4.794, 13.065], [0.813, 2.128, 5.529], [10.123, 2.276, 14.385], [2.126, 0.716, 7.421], [2.755, 7.678, 17.46], [1.016, 9.233, 13.759], [6.137, 9.443, 5.808], [7.586, 3.355, 10.408], [1.372, 7.197, 9.8], [1.248, 9.658, 12.206], [9.801, 2.459, 11.55], [1.26, 4.731, 14.513], [5.452, 5.758, 6.931], [4.655, 0.522, 10.871], [3.242, 7.932, 6.139], [4.287, 6.706, 6.324], [1.775, 6.161, 12.215], [4.372, 2.923, 6.333], [5.309, 5.519, 8.537], [0.943, 2.223, 11.463], [9.385, 5.965, 14.175], [1.191, 2.614, 19.299], [4.253, 0.982, 14.206], [2.666, 3.878, 21.457], [4.416, 5.293, 21.943], [4.404, 6.358, 17.875], [9.797, 3.907, 19.264], [4.416, 10.54, 21.956], [6.17, 6.405, 21.662], [6.092, 9.058, 19.218], [9.665, 3.875, 21.461], [0.916, 5.29, 21.943], [2.771, 9.083, 19.307], [7.331, 4.777, 15.561], [2.666, 1.153, 21.66], [9.512, 9.022, 19.438], [4.415, 9.166, 23.428], [0.762, 1.019, 18.088], [7.912, 3.917, 23.416], [6.171, 3.48, 16.544], [3.574, 4.674, 13.534], [9.667, 2.624, 23.045], [2.665, 9.127, 21.473], [4.413, 3.921, 23.414], [0.917, 10.538, 21.956], [6.372, 10.272, 17.619], [0.767, 7.883, 19.243], [0.915, 5.159, 19.74], [0.955, 6.568, 17.806], [4.886, 2.769, 15.203], [7.918, 5.29, 21.946], [0.916, 6.725, 23.474], [7.851, 10.278, 19.855], [4.417, 1.482, 23.473], [6.163, 3.88, 21.459], [6.164, 9.128, 21.473], [2.489, 5.157, 17.663], [7.965, 4.622, 19.809], [0.917, 1.48, 23.475], [0.919, 3.919, 23.414], [9.788, 5.197, 17.547], [2.666, 7.872, 23.052], [4.236, 3.182, 18.22], [7.922, 6.724, 23.476], [9.666, 1.147, 21.665], [6.168, 1.153, 21.662], [9.678, 10.218, 17.889], [9.427, 2.238, 18.256], [6.756, 2.434, 18.251], [0.908, 10.383, 19.856], [9.668, 6.403, 21.658], [9.664, 9.124, 21.471], [4.416, 6.726, 23.472], [6.043, 3.815, 19.438], [7.915, 10.538, 21.958], [6.167, 2.628, 23.043], [0.266, 7.699, 16.317], [2.689, 3.896, 19.292], [2.393, 10.31, 17.756], [3.922, 9.788, 15.177], [2.667, 2.629, 23.042], [4.386, 7.77, 19.449], [2.665, 6.405, 21.658], [0.678, 0.364, 15.948], [1.031, 2.792, 16.538], [8.034, 0.907, 17.387], [7.917, 1.479, 23.478], [9.668, 7.871, 23.052], [0.916, 9.166, 23.428], [6.168, 7.874, 23.054], [4.425, 10.253, 19.818], [7.912, 9.165, 23.43], [4.369, 5.126, 19.829], [8.036, 1.328, 13.889], [6.199, 5.129, 17.977], [4.042, 0.554, 12.337], [7.709, 6.52, 17.088], [2.98, 3.934, 15.716], [9.672, 4.227, 15.417], [6.545, 3.071, 12.839], [8.021, 7.824, 18.918], [5.689, 4.862, 13.883], [8.288, 10.328, 15.618], [6.119, 0.451, 14.241], [9.432, 8.547, 14.638], [8.614, 10.02, 12.834], [9.039, 7.623, 12.362], [2.027, 9.163, 15.886], [2.4, 1.906, 14.598], [4.678, 5.351, 16.004], [7.772, 2.344, 15.927], [6.169, 9.275, 15.671], [5.792, 7.741, 17.398]]}, "notes_on_the_results": {"known_limit": "Where our DFT code holds a lanthanide's 4f shell in the core, it uses pslibrary's PAW files with an added f projector. That projector was set by agreement with VASP, so a repeat in VASP isn't wholly independent. "}, "run_times": ["melt and quench of 2 cells with the learned potential PET-MAD, 64 runs (164 atoms): 1,991 to 6,834 s each on 4 vCPUs (AMD EPYC, Intel Xeon).", "r²SCAN relaxation in our DFT code, 128 runs (164 atoms): 151 to 884 s each on 16 vCPUs (AMD EPYC, Intel Xeon).", "HSE06 single point in our DFT code, 4 runs (164 atoms): 485 to 964 s each on 16 vCPUs (AMD EPYC, Intel Xeon)."]}